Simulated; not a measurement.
{"formula": "FeSn2", "space_group": "Fm-3m", "property": "plasma frequency and Fermi velocity", "method": {"name": "r²SCAN", "program": "The DFT code and BoltzTraP2 26.3.1", "known_error": "In our tests on 28 metals, its plasma frequencies missed the measured ones by 13% in the median and were mostly too high, most of all in the magnets Fe and FeSn, at 1.7 and 2.6 times the measured."}, "notes": ["BoltzTraP2 interpolated the bands from 2431 irreducible k-points. The sums over the Fermi surface are at 300 K, without spin–orbit coupling, averaged over magnetic domains. The plasma frequency is Drude's, unscreened. All electrons are taken to have one mean free path λ, which isn't calculated. Correlations that make electrons heavier are left out.", "These are the figures of the magnetic order that is given, and can change much with that order.", "The remaining notes are on the crystal's structure and ground state.", "r²SCAN puts the magnetic metals Cr, Fe and Co too low in energy beside many of their compounds, so one that has been made can seem unstable, most of all where that element is among its competing phases. r²SCAN puts grey tin, the reference for Sn, about 0.1 eV per atom too far below white tin, the metal (against the real difference in Mehl et al., arXiv:2010.07168). So a metal's formation energy can be about 0.1 eV too high for each Sn atom, as our fit to measured intermetallics also finds, with a wide scatter. That changes its energy above the hull only where elemental Sn is a competing phase.", "r²SCAN can give a metal moments that are too large, or that the real one lacks, and can choose the wrong order."], "caution": "The crystal's structure or ground state is in some doubt; see the notes after the results.", "structure": {"cell": {"a": 6.394}, "sites": [["Fe", "4a", 0, 0, 0], ["Sn", "8c", 0.25, 0.25, 0.25]], "relaxed_in": "r²SCAN", "starting_structure": "a calculated one from the Alexandria database"}, "values": {"plasma_frequency_eV": 3.36, "rms_fermi_velocity_1e5_m_per_s": 4.5, "resistivity_times_mean_free_path_1e-16_ohm_m2": 21.2}, "ground_state": {"method": "r²SCAN", "program": "dft", "energy_above_hull_meV_per_atom": 206, "magnetic_order": "antiferromagnetic"}, "notes_on_the_results": {"notes": ["On their own k-mesh, these sums have 0.46 states per eV and atom at the Fermi level.", "The remaining notes are on the crystal's structure and ground state.", "Another structure of this formula, a measured one (COD 8102963) in space group I4/mcm, lies 81 meV per atom below the crystal.", "In its magnetic order, a distortion strains the crystal by up to 1.3%, which is averaged out in the structure that is given."]}, "run_times": {"this_property": ["r²SCAN single point with band energies (6 atoms, 640 k-points, bands at 63 k-points, spin-polarised): 24 s on 4 vCPUs (Intel Xeon).", "r²SCAN single point with band energies, 10 runs (6 atoms, 640 k-points, spin-polarised): from 11 s (bands at 165 k-points) to 38 s (bands at 810 k-points) on 16 vCPUs (Intel Xeon), summing to 3.8 min.", "BoltzTraP2, band interpolation and Boltzmann transport, 5 runs (6 atoms, 12 bands): from 5 s (63 irreducible k-points) to 60 s (2,431 irreducible k-points) on 4 vCPUs (AMD EPYC), summing to 96 s.", "Together these used 68 vCPU-minutes."]}}